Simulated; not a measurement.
{"formula": "Pb2SiO4", "space_group": "P-1", "property": "Seebeck coefficient against doping and temperature", "of": {"carriers": "electrons"}, "method": {"name": "Boltzmann equation at a constant relaxation time, on r²SCAN's bands with spin–orbit coupling", "program": "The DFT code and BoltzTraP2 26.3.1", "known_error": "In our only tests with gaps over 1 eV in r²SCAN, on three oxides and TiCoSb, whose gaps reach 2.2 eV, it fell short of all 14 measured coefficients, typically by a third. Our checks add no k-points between the lines that a note describes, so a value can occasionally be off by several times what they show, above all where many bands cross near an edge, as in a supercell."}, "notes": ["Each mass is that of one parabolic band with as many electrons and the same conductivity or Seebeck coefficient.", "The values without an axis are for grains of all orientations side by side. In so low a symmetry the axes are the conductivity's principal ones, which are found anew at each doping and temperature.", "While one sign of carrier conducts, the coefficient depends on how the relaxation time changes with energy, and not on its length. The second set of values has scattering in proportion to the density of states, which in doped crystals missed measurements by more, nearly always falling short, and sometimes had the wrong sign.", "The highest power factor is sought among the dopings of 10¹⁷ to 10²¹ per cm³ that give the coefficient the carriers' own sign, and leave the Fermi level within 0.5 eV of the gap.", "Doping only moves the Fermi level in the static crystal's bands, which is crude at 10²¹ per cm³. Phonon drag and polarons are left out, and whether the crystal can be so doped or so heated isn't calculated.", "The remaining notes are on the crystal's structure and ground state.", "The gap in r²SCAN is typically 20 to 30% too narrow, by our tests.", "With spin–orbit coupling a gap in r²SCAN is usually too narrow, so it needn't be nearer the real one than the gap without."], "structure": {"cell": {"a": 7.189, "b": 7.227, "c": 9.975, "alpha": 88.61, "beta": 77.73, "gamma": 63.57}, "sites": [["Pb", "2i", 0.1536, 0.2644, 0.1899], ["Pb", "2i", 0.2352, 0.0058, 0.5365], ["Pb", "2i", 0.2572, 0.4954, 0.4831], ["Pb", "2i", 0.3166, 0.2055, 0.8144], ["Si", "2i", 0.2237, 0.7414, 0.1566], ["Si", "2i", 0.3479, 0.6879, 0.8356], ["O", "2i", 0.0145, 0.7272, 0.2443], ["O", "2i", 0.0999, 0.3121, 0.4149], ["O", "2i", 0.2114, 0.773, 0.9943], ["O", "2i", 0.2122, 0.6222, 0.7526], ["O", "2i", 0.2636, 0.9198, 0.2225], ["O", "2i", 0.3992, 0.1911, 0.5872], ["O", "2i", 0.4152, 0.8559, 0.7582], ["O", "2i", 0.432, 0.5187, 0.1575]], "relaxed_in": "r²SCAN", "starting_structure": "a calculated one from the Materials Cloud three-dimensional crystals database, as copied in the data set Massive Atomic Diversity"}, "values": {"net_doping_per_cm3": [1e+18, 1e+19, 1e+20, 1e+21], "seebeck_coefficient_microvolt_per_K": {"300 K": [-529, -336, -175, -60], "600 K": [-657, -460, -270, -103], "900 K": [-712, -514, -318, -134]}, "seebeck_coefficient_with_scattering_by_density_of_states_microvolt_per_K": {"300 K": [-441, -246, -77, -32], "600 K": [-556, -359, -175, -59], "900 K": [-629, -431, -239, -86]}, "seebeck_coefficient_by_axis_microvolt_per_K": {"best conducting": {"300 K": [-531, -338, -175, -67], "600 K": [-664, -467, -277, -117], "900 K": [-724, -526, -330, -148]}, "second": {"300 K": [-522, -330, -175, -50], "600 K": [-648, -451, -260, -81], "900 K": [-693, -495, -298, -106]}, "third": {"300 K": [-542, -346, -174, -63], "600 K": [-656, -458, -268, -100], "900 K": [-712, -514, -319, -138]}}, "conductivity_over_relaxation_time_1e18_per_ohm_m_s": {"300 K": [0.033, 0.33, 3.1, 24], "600 K": [0.027, 0.27, 2.6, 21], "900 K": [0.022, 0.22, 2.2, 19]}, "conductivity_over_relaxation_time_by_axis_1e18_per_ohm_m_s": {"best conducting": {"300 K": [0.049, 0.49, 4.7, 37], "600 K": [0.042, 0.42, 4.1, 35], "900 K": [0.036, 0.36, 3.6, 32]}, "second": {"300 K": [0.037, 0.37, 3.4, 26], "600 K": [0.029, 0.29, 2.8, 21], "900 K": [0.023, 0.23, 2.2, 17]}, "third": {"300 K": [0.012, 0.12, 1.1, 8.9], "600 K": [0.01, 0.1, 0.97, 7.7], "900 K": [0.0084, 0.084, 0.82, 6.8]}}, "fermi_level_above_the_conduction_band_bottom_eV": {"300 K": [-0.09, -0.03, 0.05, 0.19], "600 K": [-0.25, -0.13, 0.0, 0.17], "900 K": [-0.44, -0.26, -0.08, 0.14]}, "conductivity_mass_in_electron_masses": {"300 K": [0.86, 0.87, 0.92, 1.2], "600 K": [1.0, 1.0, 1.1, 1.3], "900 K": [1.3, 1.3, 1.3, 1.5]}, "seebeck_mass_in_electron_masses": {"300 K": [1.3, 1.4, 1.7, 2.0], "600 K": [1.8, 1.8, 1.9, 1.9], "900 K": [1.8, 1.8, 1.8, 1.7]}, "highest_power_factor_over_relaxation_time_1e10_W_per_m_K2_s": {"300 K": 12, "600 K": 27, "900 K": 36}, "doping_at_that_power_factor_per_cm3": {"300 K": 4e+20, "600 K": 4e+20, "900 K": 6e+20}, "seebeck_coefficient_at_that_power_factor_microvolt_per_K": {"300 K": -108, "600 K": -159, "900 K": -175}, "gap_of_these_bands_eV": 2.89}, "ground_state": {"method": "r²SCAN", "program": "dft", "energy_above_hull_meV_per_atom": 0, "magnetic_order": "none"}, "notes_on_the_results": {"notes": ["The bands have a gap of 2.89 eV, against a gap of 3.02 eV without spin–orbit coupling.", "Within 0.3 eV of their bottom, the conduction bands have minima at the zone-boundary point k = (0.5, 0.5, 0.5) (one valley), at the zone-boundary point k = (0.5, 0.5, 0.5) (one valley, 0.07 eV higher) and at a point near k = (−0.07, 0.1, 0.22) (2 valleys, 0.10 eV higher). Here k is in the reciprocal axes of the conventional cell. Valleys with a barrier of under 15 meV between them count as one. Where two bands cross, the interpolation can make the crossing look like a valley.", "The sums count the calculated bands' states within 1.2 eV of the band edges, with BoltzTraP2's limit on the Fermi function's argument (fd._FD_XMAX) set to 60. For the second set, our script finds the mean squared velocity at each energy in bins of 0.005 meV, on up to eight randomly shifted k-meshes.", "BoltzTraP2 interpolated the bands from 722 k-points that symmetry leaves distinct, and misses further points near the edges by about 1 meV. The crystal's lattice planes lie up to 9.7 Å apart, so each k-point near a band edge was put on a line of 12 across the zone, at right angles to those planes. As a check, the sums were repeated with lines of half as many, and with a Fourier series that is smoother from one line to the next, each time with other random shifts. That changes the given tables of Seebeck coefficients and conductivities by 2% or less, with a coefficient's size taken as at least 86 μV/K and at most 500."]}, "run_times": {"this_property": ["r²SCAN+SOC single point with band energies, 4 runs (28 atoms, 24 k-points): from 73 s (bands at 32 k-points) to 2.7 min (bands at 103 k-points) on 16 vCPUs (Intel Xeon), summing to 7.3 min.", "r²SCAN+SOC single point with band energies, 3 runs (28 atoms, 24 k-points): from 2.4 min to 4.3 min (both of those: bands at 158 k-points) on 16 vCPUs (Intel Xeon), summing to 9.1 min.", "BoltzTraP2, band interpolation and Boltzmann transport, 3 runs (28 atoms, 13 bands): from 10 s to 15 s (both of those: 722 irreducible k-points) on 4 vCPUs (AMD EPYC), summing to 36 s.", "BoltzTraP2, band interpolation and search for valleys (28 atoms, 13 bands, 255 irreducible k-points): 3 s on 4 vCPUs (AMD EPYC).", "Together these used 4.4 vCPU-hours."]}}